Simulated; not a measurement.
{"formula": "YMoO4", "space_group": "C2/c", "property": "refractive index and optical absorption", "method": {"name": "r²SCAN+U by independent particles, moved to HSE06's gap, without excitons, local fields, phonons or spin–orbit coupling", "program": "dft", "known_error": "We have no test on magnets, and in our tests on 54 other crystals with direct gaps over 1.2 eV, it missed the refractive index measured below the gap by 3% on average."}, "notes": ["In a magnet one shift for all transitions is crude, and those within an ion's own shell, which colour many such crystals, are missing.", "The onsets share the error of HSE06's gap. In our one test on a magnet of a 4d or 5d metal HSE06's gap was about 2 eV wider than the measured one, and in 44 magnetic insulators of 3d metals it missed by 0.7 eV on average.", "The remaining notes are on the crystal's structure and ground state.", "The gap in r²SCAN+U may be too narrow, but a U on Mo or W can also open a gap in a crystal that is really a metal.", "r²SCAN+U can choose the wrong magnetic order, or give one to a crystal that really has none.", "A U can give moments to a compound with one d electron that really has none, as it does the metal SrVO₃, and VO₂, whose ions really pair."], "caution": "Some of these results are doubtful; see the notes after them.", "values": {"refractive_index_at_long_wavelengths": 2.25, "electronic_permittivity": 5.08, "refractive_index_at_589_nm": 2.35, "refractive_index_at_589_nm_by_polarisation": {"nearly perpendicular to the bc plane": 2.29, "at 7° from b": 2.3, "at 4° from c": 2.46}, "birefringence_at_long_wavelengths": 0.141, "birefringence_at_589_nm": 0.172, "abbe_number": null, "onset_of_direct_absorption_at_1_per_μm_eV": 2.84, "onset_above_band_gap_eV": 1.42, "onset_of_direct_absorption_at_10_per_μm_eV": 4.07, "direct_absorption_at_589_nm_per_μm": 0.28, "efficiency_of_an_ideal_solar_cell_0.5_μm_thick_by_direct_absorption_percent": 8.3}, "structure": {"cell": {"a": 6.959, "b": 10.999, "c": 5.062, "beta": 131}, "sites": [["Y", "4e", 0, 0.1317, 0.25], ["Mo", "4e", 0, 0.6005, 0.25], ["O", "8f", 0.1472, 0.2936, 0.6431], ["O", "8f", 0.2421, 0.4663, 0.2065]], "relaxed_in": "r²SCAN+U (U = 2.7 eV on Mo)", "starting_structure": "a calculated one from the Alexandria database"}, "ground_state": {"method": "r²SCAN+U", "program": "dft", "energy_above_hull_meV_per_atom": 0, "magnetic_order": "antiferromagnetic"}, "notes_on_the_results": {"notes": ["Every transition is moved up by 0.33 eV, which makes the least direct gap 1.43 eV, as in HSE06. That is also its band gap, to within 0.02 eV.", "The transition across r²SCAN+U's least direct gap is forbidden or nearly so: its Kane energy 2|p|²/m is under 0.01 eV. No transition at that point up to 3.0 eV higher has a mean Kane energy of 1 eV.", "Direct absorption that is under 1 per μm, but can still matter in a thick piece, begins at the least direct gap of 1.43 eV.", "Some polarisation reaches 1 per μm at 2.27 eV, but from 2.57 to 2.75 eV none does, and only at 3.28 eV do they all.", "Up to 8 eV, the mean ε₂, smoothed, has a peak of 4.6 at 5.7 eV.", "Light of 589 nm lies above the direct gap, so the index there is the real part of a complex one, which we haven't tested and which can change fast with the wavelength. The mean index rises by 0.0475 from 656 to 486 nm, for an Abbe number of 28.4, which doesn't count, since the crystal absorbs at or near those wavelengths.", "Sunlight (AM1.5G) offers 32.1 mA/cm² above the band gap of 1.42 eV, of which a film 500 nm thick on a mirror, with no reflection at its front, absorbs 8.4. With only the radiative loss of a perfect absorber with that gap, a film's efficiency would be 8.3%.", "A weaker band lies below the main absorption, and the onset at 1 per μm may be either's.", "HSE06 can hold up moments and open a false gap in a compound of a 4d or 5d metal that is really a metal, as many ruthenates and molybdates are.", "The remaining notes are on the crystal's structure and ground state.", "A U works against bonds between atoms of Mo or W, and favours moments in their place: in our tests with r²SCAN, it removed the pairs of MoO₂'s measured structure, and took the real La₂Mo₂O₇ from 9 to 67 meV per atom above the hull. Here such atoms have moments and lie near enough to bond, so those moments, the structure and any gap may be false, and the crystal may seem more stable than it is."]}, "run_times": {"this_property": ["HSE06 single point with band energies, 2 runs (24 atoms, 24 k-points, bands at 2 k-points, spin-polarised): 4.3 to 5.7 min each on 16 vCPUs (Intel Xeon).", "PBEsol+U single point, 2 runs (24 atoms, 12 k-points, spin-polarised): 6 to 18 s each on 4 vCPUs (AMD EPYC).", "PBEsol+U search for the lowest filling of the orbitals (24 atoms, 12 k-points, spin-polarised, light settings): 97 s on 4 vCPUs (AMD EPYC).", "r²SCAN+U single point with independent-particle optics, 2 runs (24 atoms, 144 k-points, spin-polarised): 36 s (1 k-point for the optics, 71 empty bands) and 30 min (106 empty bands) on 16 vCPUs (AMD EPYC).", "Together these used 11 vCPU-hours."]}}